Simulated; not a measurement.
{"formula": "La2Rh4GaSi3", "space_group": "P-4m2", "property": "plasma frequency and Fermi velocity", "method": {"name": "r²SCAN", "program": "The DFT code and BoltzTraP2 26.3.1", "known_error": "In our tests on 28 metals, its plasma frequencies missed the measured ones by 13% in the median and were mostly too high, most of all in the magnets Fe and FeSn, at 1.7 and 2.6 times the measured."}, "notes": ["BoltzTraP2 interpolated the bands from 720 irreducible k-points. The sums over the Fermi surface are at 300 K, without spin–orbit coupling. The plasma frequency is Drude's, unscreened. All electrons are taken to have one mean free path λ, which isn't calculated. Correlations that make electrons heavier are left out."], "values": {"plasma_frequency_eV": 3.76, "rms_fermi_velocity_1e5_m_per_s": 4.04, "resistivity_times_mean_free_path_1e-16_ohm_m2": 15.2, "lowest_plasma_frequency_eV": 1.99, "highest_plasma_frequency_eV": 4.39, "resistivity_times_mean_free_path_along_best_axis_1e-16_ohm_m2": 11.3, "resistivity_times_mean_free_path_along_worst_axis_1e-16_ohm_m2": 50.9}, "structure": {"cell": {"a": 4.215, "c": 10.005}, "sites": [["La", "2g", 0, 0.5, 0.2537], ["Rh", "1a", 0, 0, 0], ["Rh", "1b", 0.5, 0.5, 0], ["Rh", "2g", 0, 0.5, 0.6337], ["Ga", "1c", 0.5, 0.5, 0.5], ["Si", "1d", 0, 0, 0.5], ["Si", "2g", 0, 0.5, 0.8766]], "relaxed_in": "r²SCAN", "starting_structure": "a calculated one from the Alexandria database"}, "ground_state": {"method": "r²SCAN", "program": "dft", "energy_above_hull_meV_per_atom": 37, "magnetic_order": "none"}, "notes_on_the_results": {"notes": ["The plasma frequency is 4.39 eV in the ab plane and 1.99 along c, with a root mean square of 3.76. On their own k-mesh, these sums have 0.59 states per eV and atom at the Fermi level.", "The resistivity times λ is 11.3 × 10⁻¹⁶ Ω m² in the ab plane and 50.9 along c, with a harmonic mean of 15.2."]}, "run_times": {"this_property": ["r²SCAN single point with band energies (10 atoms, 256 k-points, bands at 50 k-points): 20 s on 4 vCPUs (AMD EPYC).", "r²SCAN single point with band energies, 6 runs (10 atoms, 256 k-points): from 13 s (bands at 126 k-points) to 25 s (bands at 320 k-points) on 16 vCPUs (AMD EPYC), summing to 2.1 min.", "BoltzTraP2, band interpolation and Boltzmann transport, 4 runs (10 atoms, 9 bands): from 4 s (288 irreducible k-points) to 5 s (720 irreducible k-points) on 4 vCPUs (AMD EPYC), summing to 19 s.", "Together these used 36 vCPU-minutes."]}}